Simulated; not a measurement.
{"formula": "Am2Sn2O7", "space_group": "Fd-3m", "property": "effective masses", "method": {"name": "r²SCAN without spin–orbit coupling or phonons, as the bare bands' conductivity masses, averaged over each edge's carriers at 300 K", "program": "The DFT code and BoltzTraP2 26.3.1"}, "notes": ["The distance to the next band is the least at one k-point, among the states within 0.1 eV of the edge.", "A density-of-states mass is that of one band with both spins which would hold as many carriers.", "The moments are held in their order, which a real crystal may have lost at 300 K. Another order, even of nearly the same energy, can halve or double a heavy mass.", "In reality an actinide's 5f bands are much changed by spin–orbit coupling and by correlation, which are left out, so the figures for any edge that is made of them are only a rough guide.", "Coordinates of k are in the reciprocal axes of the conventional cell.", "The remaining notes are on the crystal's structure and ground state.", "Nearly all the compounds of Am from which the hull is built are copies of like elements' compounds, so a missing competing phase is likelier than usual.", "A partly filled 5f shell has several states in r²SCAN, and a calculation can end in one that is up to 0.1 eV per atom above the lowest, with another gap and another ranking of the magnetic orders. In our tests against measurement, r²SCAN bound trivalent americium too weakly, by about 0.8 eV for each Am atom, and tetravalent by 0.4. So it can make americium divalent where it really isn't.", "The ground state's moments on americium are the spins alone, without the orbital moments that spin–orbit coupling brings. In trivalent americium, the usual kind, the orbital moment cancels the spin, so americium may really have no moment.", "r²SCAN puts the filled 5f levels of americium too high and the empty ones too low, so the real gap may be much wider than r²SCAN's, as it was by 1.5 to 2 eV in our tests of three dioxides.", "The ground state's two gaps alone don't show whether spin–orbit coupling has inverted the bands.", "With spin–orbit coupling a gap in r²SCAN is usually too narrow, unless the bands are inverted, so it needn't be nearer the real one than the gap without.", "r²SCAN can choose the wrong magnetic order, or give one to a crystal that really has none."], "caution": "Some of these results are doubtful; see the notes after them.", "structure": {"origin_choice": 2, "cell": {"a": 10.571}, "sites": [["Am", "16c", 0, 0, 0], ["Sn", "16d", 0.5, 0.5, 0.5], ["O", "8a", 0.125, 0.125, 0.125], ["O", "48f", 0.4165, 0.125, 0.125]], "relaxed_in": "r²SCAN", "starting_structure": "a guess, made by putting other elements into another crystal's structure, with its cell estimated from like compounds, by learned potentials and a fit to DFT's volumes"}, "values": {"electron_mass_mₑ": 5.2, "electron_density_of_states_mass_mₑ": 3.0, "effective_density_of_conduction_states_at_300_K_per_cm3": 1.3e+20, "conduction_bottom_at": "Γ", "distance_to_the_next_conduction_band_of_its_spin_eV": 0.12, "distance_to_the_conduction_bottom_of_the_other_spin_eV": 0.84, "hole_mass_mₑ": 7.0, "hole_density_of_states_mass_mₑ": 14, "effective_density_of_valence_states_at_300_K_per_cm3": 1.3e+21, "valence_top_at": "near k = (0.29, 0.29, 0.06)", "distance_to_the_next_valence_band_of_its_spin_eV": 0.0, "distance_to_the_valence_top_of_the_other_spin_eV": 2.26}, "ground_state": {"method": "r²SCAN", "program": "dft", "energy_above_hull_meV_per_atom": 0, "magnetic_order": "ferromagnetic"}, "notes_on_the_results": {"notes": ["The valence band comes within 0.02 eV of its top at Γ too.", "The gap of these bands, 0.43 eV, is well under HSE06's, 2.50, so their edges may be other states than the real ones, or have other shapes."], "on_the_method": {"known_error": "We have no test on magnets or on bands as narrow as its electrons' and holes', whose masses depend strongly on the functional, and whose real carriers often hop as small polarons."}}, "run_times": {"this_property": ["r²SCAN single point with band energies, 5 runs (22 atoms, 128 k-points, spin-polarised): from 26 s (bands at 33 k-points) to 2.3 min (bands at 320 k-points) on 16 vCPUs (Intel Xeon), summing to 6.4 min.", "r²SCAN single point with band energies (22 atoms, 128 k-points, bands at 1 k-point, spin-polarised): 53 s on 4 vCPUs (Intel Xeon).", "BoltzTraP2, band interpolation and Boltzmann transport (22 atoms, 10 bands, 105 irreducible k-points): 6 s on 4 vCPUs (AMD EPYC).", "Together these used 1.8 vCPU-hours."]}}